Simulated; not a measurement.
{"film": "amorphous In–Ga–Zn oxide (In:Ga:Zn = 10:1:1)", "defect": "one Cl in place of an O", "series": "Cl atoms in place of O in amorphous In–Ga–Zn oxide (In:Ga:Zn = 10:1:1), from site to site", "method": "Plane-wave PAW DFT in our DFT code, at the one k-point (¼, ¼, ¼) and at the film's own fixed lattice. r²SCAN found the structures, with the middle of a smooth cutoff at 330 eV in the searches and then at 540 eV. HSE06, DD-PBE0 and HISS are single points at those structures, at 510 eV. DD-PBE0 has 1/ε∞ = 0.25 of exact exchange, by the film's calculated ε∞, and HISS is a double range-separated hybrid. An even number of electrons was relaxed without spin, and then tested for a lower magnetic state in r²SCAN, but not in the hybrids. \"HSE06, relaxed\" is no single point, but has each structure converged again in HSE06. At each charge DFT relaxed starting structures about the site. Where a first round of those gave a form of the wanted sort, with an even number of electrons, a learned potential proposed more. The lowest form of that sort was taken, which needn't be the lowest in the cell. Where hops were searched, it then settled, step by step, into any lower minimum that it reaches with its charge kept, either over less than 0.2 eV or, if that minimum is no hop away, by a way no higher than its lowest hop. The film wasn't annealed about it. At +1 it's the ion Cl⁻ at the chosen O's site, or within 2.5 Å of it. At −1, r²SCAN searched for a form that traps two further electrons on metals, of which one lies within 4.2 Å of that site or of the ion. Where there is none, or the level (+1/−1) lies over the conduction edge, it's a shallow donor as far as this search shows, and any such trap is at most metastable. Its starts had the ion at or beside its site, so that form and level are for an ion that has had no time to diffuse away. Parting into a neutral vacancy and a distant ion is often lower, and is estimated apart, where both were calculated. That adds the vacancy's formation energy to that of the added ion that is its cell's lowest in r²SCAN, with no interaction or barrier. Charge 0 wasn't searched, since all three traps of one electron that we tested gave it to the band in a larger cell. A formation energy has the Fermi level at the same method's conduction edge, counts Cl from ½Cl₂ and O from ½O₂ at rest, and has Kumagai and Oba's correction for a charge's images. A level (q/q′) is the Fermi level at which those charges' lowest forms tie. Unless they say otherwise, levels are counted from the same method's conduction edge in the perfect cell, with its atoms at rest, so a positive one is in the band. The valence edge is that cell's highest filled level, and a level under it means that the holes would rather be in the band. Two charges' forms may lie at different places, and what is calculated from both then includes the energy of that move. The edges are from a 2×2×2 mesh through Γ. Electrons that spread over more than a quarter of the atoms are the band's, and give no value. Atoms' charges and spins, lengths and harmonic wavenumbers are r²SCAN's, the last with all but the defect's own atoms held. A free energy adds the ideal gases, those atoms' modes and an O₂'s spin states, less the chosen O's three modes for each O of the film that those atoms include or replace, and no other change in the film's vibrations or edges. To see whether the glass itself had relaxed, each of r²SCAN's forms was undone and relaxed, which can miss a gain. A form one hop away wasn't, and may include one. It's the end of a hop that was recorded, and others may end lower. In, Ga and Zn count as bonded to O, F or N within 2.65, 2.35 and 2.5 Å, and to Cl within 0.35 more. Two anions are bonded within 2.1 Å, or 2.3 with Cl. A metal's count of O leaves out an added O₂. Its bond to O is broken or made if it passes that length by 0.15 Å on both sides. Coordinates are in Å from the middle of the defect's anions, or from the O that has most of a lone hole, as are a form's distances to the chosen site and to other forms. The film's change leaves out any atom that is added or taken out, with its bonds.", "film's_making": "The film is modelled by 7 cubic, periodic and stoichiometric cells of 177 atoms, with no surface and no hydrogen of their own. A learned potential cooled each from a melt, at 30 K/ps from 1,900 to 700 K, at no pressure. Most compositions were cooled more slowly, but those like this one then tend to crystallise. 1 more of this film's cells was dropped for beginning to crystallise. r²SCAN relaxed the cells to zero pressure, though a cube keeps a shear stress of about 1 GPa, and aged them: it put a vacancy (neutral, and +2) or a proton at each O, or a hydride beside each metal atom, relaxed, undid that and relaxed again, and kept any form that was over 0.04 eV lower with no O–O or metal–metal bond. A wider search can still find lower ones. A sputtered or ALD film isn't made so, and its structure may differ.", "known_errors": "At 30 sites of ten such defects in three compositions, r²SCAN's search was repeated with up to twice the starts and other random shakes. Of their 55 forms, 51 kept their energy within 0.05 eV. The other four differed by 0.3 to 0.5 eV (20 to 35% of r²SCAN's mean gap), two each way, so a search can miss a lower form. The two that fell were among the five traps beside F or Cl, so the level (+1/−1) may well be too high, there by 0.15 eV. In cells four times as large, relaxed again in r²SCAN at the lower cutoff and with no new search, 55 formation energies moved by 0.13 eV, and 39 levels by 0.12 (root mean squares; both about 9% of that gap). Those of charged added O, of two holes and of two trapped electrons moved by up to 0.5. At the same structures, 16 r²SCAN levels differed in VASP by 0.04 eV, and 47 formation energies by 0.08 (root mean squares; 3 and 6% of that gap). At 15 sites this defect's formation energy at +1 was higher there, by 0.13 eV (9%) on average, for a reason that we haven't traced. From each method's conduction edge, 27 two-electron levels of added O, and of N, F or Cl in an O's place, lay on average 0.60 eV higher in r²SCAN than in the RPA with G₀W₀'s edge, and 0.42 higher in HSE06 (20 and 14% of G₀W₀'s gap). DD-PBE0's and HISS's differed from the RPA's by 2 and 4% of it (root mean squares).", "lab_check": "No energy or level of this defect in an amorphous film was compared with a measurement, so those and their trends with composition are unchecked. In crystals, the enthalpies of making ZnCl₂, GaCl₃ and InCl₃ from their metals' oxides and Cl₂, with O₂ given off, were compared with measured ones, at 298 K and with r²SCAN's harmonic modes. HSE06's were 0.06 eV off for each Cl (a root mean square; 25% of these small enthalpies), within our bar of 0.2 eV, r²SCAN's 28%, DD-PBE0's 24% and HISS's 9%. HSE06's changes between metals were off by 12% of the measured changes, within our bar of 50%. None has dispersion, which would lower these open crystals, so errors may cancel there. HSE06's gap of amorphous InGaZnO₄ is 21% under measured ones, and DD-PBE0's and HISS's are 8 to 9% over.", "cell": {"atoms": "In60 Ga6 Zn6 O105", "side_Å": 13.24, "film's_density_g/cm³": 6.57}, "site": "cell 3, site 150 (In2Zn), an O that was chosen at random, apart from its cell's others, though its defect then led to a lower form of the cell", "that_O_in_the_perfect_film": {"its_metals_(and_how_many_O_each_has)": "Zn at 1.92 Å (5 O), In at 2.02 Å (5 O), In at 2.10 Å (6 O)", "Bader_charge_e": -1.25, "electron's_potential_energy_over_the_mean_at_O_eV": 0.75, "atoms_within_3.5_Å_of_it_xyz": "O 0.00 0.00 0.00; Zn 0.61 -0.10 -1.82; In 0.01 -1.75 0.99; In -1.87 0.87 -0.39; O -0.50 1.80 -1.96; O -2.18 -0.55 -2.01; O 0.32 2.40 1.81; O -2.86 -0.37 1.16; O 0.69 -1.00 2.92; O 1.59 -2.85 0.24; O 0.93 -2.13 -2.30; O 2.59 0.26 -2.03; O -1.20 -3.10 -0.47; In 0.75 1.01 3.23"}, "cell's_gap_eV": {"r²SCAN": 0.84, "HSE06": 1.91, "DD-PBE0": 2.6, "HISS": 2.8, "HSE06, relaxed": 2.01}, "calculated_static_permittivity_in_the_correction": 14.6, "charges": [{"charge": "+1", "starting_structures": "26", "it_is": "a chloride ion", "its_anions": [{"atom": "Cl", "its_metals_(and_how_many_O_each_has)": "Zn at 2.35 Å (4 O), In at 2.45 Å (4 O), In at 2.74 Å (5 O)", "Bader_charge_e": -0.62}], "from_the_chosen_site_Å": 0.58, "film's_change": {"furthest_move": "In by 0.32 Å"}, "atoms_within_3.5_Å_xyz": "Cl 0.00 0.00 0.00; Zn 0.07 -0.35 -2.33; In -0.39 -2.22 0.97; In -2.54 0.72 -0.72; O -0.17 2.25 1.69; O -1.04 1.53 -2.20; O 0.15 -1.24 2.82; O 2.11 0.04 -2.32; In 0.25 0.81 3.06; O 1.14 -3.11 -0.03; O 2.77 2.02 0.19; O -3.31 -0.57 0.84; O 0.42 -2.33 -2.54", "its_own_atoms'_wavenumbers_cm⁻¹": [282, 229, 142], "formation_energy_eV": {"r²SCAN": 0.41, "HSE06": 0.68, "DD-PBE0": 0.97, "HISS": 1.11, "HSE06, relaxed": 0.71}, "of_which_the_images'_correction_in_r²SCAN_eV": 0.09, "to_add_for_a_free_energy_eV": {"against": "1 bar of Cl₂ and 0.2 bar of O₂", "100 °C": -0.04}}, {"charge": "−1", "starting_structures": "40, of which 30 shared their charge with a band, or had no bond to hold it", "it_is": "a chloride ion, with two electrons trapped near it", "its_anions": [{"atom": "Cl", "its_metals_(and_how_many_O_each_has)": "Zn at 2.30 Å (4 O), In at 2.55 Å (3 O), In at 2.63 Å (5 O)", "Bader_charge_e": -0.63}], "trapped_electrons": {"of_the_highest_filled_level": "In with 3 O has 22% (and gains 0.78 e), In with 5 O has 7% (and gains 0.17 e), In with 5 O has 5% (and gains 0.19 e)", "closest_of_those_metals": "In–In at 2.92 Å, against 3.64 in the perfect film"}, "from_the_chosen_site_Å": 0.42, "film's_change": {"furthest_move": "O by 2.47 Å", "move_over_0.5_Å": "1 O and 1 In", "bonds_broken": "3 In–O", "bonds_made": "2 In–O"}, "atoms_within_3.5_Å_xyz": "Cl 0.00 0.00 0.00; Zn 0.17 -0.34 -2.27; In 0.31 -1.88 1.69; In -2.42 0.78 -0.67; O -0.91 1.64 -2.12; O 0.00 2.21 1.85; O 2.22 0.08 -2.27; O 1.23 -2.98 0.22; In 0.34 0.77 3.30; O -2.49 -0.70 -2.24; O 0.56 -2.33 -2.44; O -3.29 -0.49 0.81", "its_own_atoms'_wavenumbers_cm⁻¹": [282, 204, 138], "trapped_electrons'_Kohn–Sham_level_from_the_conduction_edge_eV": {"r²SCAN": 0.05, "HSE06": -0.38, "DD-PBE0": -1.0, "HISS": -0.77, "HSE06, relaxed": -0.6}, "formation_energy_eV": {"r²SCAN": 2.91, "HSE06": 2.88, "DD-PBE0": 2.59, "HISS": 2.74, "HSE06, relaxed": 2.8}, "of_which_the_images'_correction_in_r²SCAN_eV": 0.09, "to_add_for_a_free_energy_eV": {"against": "1 bar of Cl₂ and 0.2 bar of O₂", "100 °C": -0.05}}], "between_the_charges'_forms_in_r²SCAN_Å": {"+1 and −1": 0.2}, "levels_from_the_conduction_edge_eV": {"(+1/−1)": {"r²SCAN": 1.25, "HSE06": 1.1, "DD-PBE0": 0.81, "HISS": 0.81, "HSE06, relaxed": 1.05}}, "stablest_of_these_charges_at_the_conduction_edge,_before_any_hop": {"r²SCAN": "+1", "HSE06": "+1", "DD-PBE0": "+1", "HISS": "+1", "HSE06, relaxed": "+1"}, "those_methods_agree_on_it": true, "repeats": [{"method": "r²SCAN in VASP 6.6.1, with its usual PAW potentials (In_d, Ga_d, Zn, O and Cl), at 600 eV and at the same k-point and structures. Where a filled level lies within 0.5 eV of the conduction edge, the lower of a singlet and a triplet is taken. A charged cell's PBEsol start warns of BRMIX, as it begins from neutral atoms. The gases, the alignment, the gap and the edge are VASP's own, the last two from a run at Γ alone.", "cell's_gap_eV": 0.8, "formation_energy_by_charge_eV": {"+1": 0.51, "−1": 2.99}, "level_(+1/−1)_from_the_conduction_edge_eV": 1.24}], "notes": ["Adding this defect and undoing it lowered the cell by 0.27 eV in r²SCAN, so the search began again from the lower cell, in which the chosen O may have moved, and all values are counted from that.", "At charge −1, in r²SCAN, the highest filled level lies over the conduction edge or within 0.3 eV of it, so in a larger cell the band may take its electrons.", "In r²SCAN, HSE06, DD-PBE0, HISS and relaxed HSE06 it's a shallow donor here, unless the ion can leave its site behind, and this form at −1 is at most metastable."], "note_on_the_runs": "A run of rough relaxations has up to four, with the time of all and the steps of the longest.", "run_times": ["rough r²SCAN relaxations of a search, in our DFT code, 60 runs (177 atoms): 96 to 4,245 s each on 4 vCPUs (AMD EPYC, Intel Xeon).", "relaxations with a learned potential, and not DFT, 2 runs (177 atoms): 7 to 8 s each on one shared H100.", "r²SCAN relaxation and single point, in our DFT code, 8 runs (177 atoms): 185 to 1,077 s each on 8 vCPUs (AMD EPYC, Intel Xeon).", "single points in HSE06, DD-PBE0, HISS, with the search for lower states, in our DFT code, 5 runs (177 atoms): 43 to 67 s each on one H100.", "HSE06 relaxation and single point, in our DFT code, 5 runs (177 atoms): 23 to 41 s each on one H100.", "r²SCAN force constants by finite differences, in our DFT code, 6 runs (177 atoms): 243 to 731 s each on 8 vCPUs (AMD EPYC, Intel Xeon).", "the molecule Cl₂ in each method, with its modes, in our DFT code (2 atoms): 186 s on 8 vCPUs (Intel Xeon).", "the molecule O₂ in each method, in our DFT code (2 atoms): 82 s on one H200.", "rough r²SCAN relaxations of a search, in our DFT code (177 atoms): 65 s on 8 vCPUs (AMD EPYC).", "single points in r²SCAN, HSE06, DD-PBE0, HISS, with the search for lower states, in our DFT code (177 atoms): 144 s on one H100.", "single points in HSE06, with the search for lower states, in our DFT code (177 atoms): 41 s on one H100."]}